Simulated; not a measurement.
{"formula": "SnMoO2", "space_group": "P2/c", "property": "plasma frequency and Fermi velocity", "method": {"name": "r²SCAN+U (U = 2.7 eV on Mo)", "program": "Our DFT code and BoltzTraP2 26.3.1", "known_error": "In our tests on 28 metals, its plasma frequencies missed the measured ones by 13% in the median and were mostly too high, most of all in the magnets Fe and FeSn, at 1.7 and 2.6 times the measured."}, "notes": ["BoltzTraP2 interpolated the bands from 16787 irreducible k-points. The sums over the Fermi surface are at 300 K, without spin–orbit coupling. The plasma frequency is Drude's, unscreened. All electrons are taken to have one mean free path λ, which isn't calculated. Correlations that make electrons heavier are left out.", "These figures depend on the U, and this method can leave a real Mott insulator metallic.", "These are the figures of the magnetic order that is given, and can change much with that order.", "The remaining notes are on the crystal's structure and ground state.", "In r²SCAN+U, our DFT code puts Mo₂O₃, of which our lists have no measured sample, 0.2 eV per Mo below a mixture of Mo and MoO₂, with the metal at its fitted energy. VASP, whose U acts on other orbitals, puts it 0.1 eV above. So the energy of a reaction in which trivalent Mo changes its valence is unsure by a few tenths of an eV per Mo, which can bear on the energy above the hull.", "r²SCAN+U can choose the wrong magnetic order, or give one to a crystal that really has none."], "caution": "Some of these results are doubtful; see the notes after them.", "structure": {"cell": {"a": 6.979, "b": 3.209, "c": 5.638, "beta": 105.93}, "sites": [["Sn", "2e", 0, 0.2384, 0.25], ["Mo", "2f", 0.5, 0.7386, 0.25], ["O", "4g", 0.3418, 0.2381, 0.3656]], "relaxed_in": "r²SCAN+U (U = 2.7 eV on Mo)", "starting_structure": "a calculated one from the Alexandria database"}, "values": {"plasma_frequency_eV": 5.7, "rms_fermi_velocity_1e5_m_per_s": 12.9, "resistivity_times_mean_free_path_1e-16_ohm_m2": 19.6, "lowest_plasma_frequency_eV": 0.45, "highest_plasma_frequency_eV": 7.07, "resistivity_times_mean_free_path_along_best_axis_1e-16_ohm_m2": 12.8, "resistivity_times_mean_free_path_along_worst_axis_1e-16_ohm_m2": null}, "ground_state": {"method": "r²SCAN+U", "program": "our DFT code", "energy_above_hull_meV_per_atom": 75, "magnetic_order": "antiferromagnetic"}, "notes_on_the_results": {"notes": ["The plasma frequency is 7.07 eV along b, 6.87 along c and 0.45 normal to the bc plane, with a root mean square of 5.70. On their own k-mesh, these sums have 0.11 states per eV and atom at the Fermi level.", "The resistivity times λ is 12.8 × 10⁻¹⁶ Ω m² along b, 13.4 along c and 3000 normal to the bc plane, with a harmonic mean of 19.6. A product of over 999 isn't given as a value, since it is only rough, and the k-mesh's noise can make it far too low.", "The remaining notes are on the crystal's structure and ground state.", "The crystal's relaxation began in space group C2/m with 4 atoms in the primitive cell, and didn't keep that symmetry.", "A U works against bonds between atoms of Mo or W, and favours moments in their place. In this crystal, atoms of Mo or W have moments, and their polyhedra share edges or faces. Not all such neighbours really bond. But if these do, their moments, their couplings and the gap may be false, and a form with shorter bonds may be more stable. An oxide may also seem much more stable than it is: of 36 with such moments, the U lowered the energy above the hull in 28, and by over 100 meV per atom in 11.", "The crystal comes out as a metal with its U, which suits insulators: a U favours moments, and an order of charges or orbitals that would open a gap can be missed."]}, "run_times": {"this_property": ["Our DFT code, r²SCAN+U single point with band energies, 38 runs (16 atoms, 1,152 k-points, spin-polarised): from 66 s (bands at 95 k-points) to 2.2 min (bands at 839 k-points) on 16 vCPUs, summing to 62 min.", "BoltzTraP2, band interpolation and Boltzmann transport, 4 runs (16 atoms, 8 bands): from 10 s (226 irreducible k-points) to 26 s (1,907 irreducible k-points) on 4 vCPUs (AMD EPYC), summing to 60 s.", "BoltzTraP2, band interpolation and Boltzmann transport, 2 runs (16 atoms, 8 bands): 92 s (5,596 irreducible k-points) and 17 min (16,787 irreducible k-points) on 32 vCPUs (AMD EPYC).", "Together these used 27 vCPU-hours."]}}